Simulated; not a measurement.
{"step": "Ti(CH3)2* → Ti(CH3)* + CH3*", "face": "C49-TiSi₂(021)", "about": "Part of a network of reactions for the thermal atomic layer deposition of TiSi2 on itself. The slab was cut from the crystal at rev-vdW-DF2's lattice (a = 3.537, b = 13.585, c = 3.572 Å), and is 8.6 Å thick, with its lowest 56% of atoms held and Si outermost. In rev-vdW-DF2 it had the lowest surface energy, by only 0.1%, of 34 endings of 9 low-index faces that aren't polar, each in its smallest cell, at chemical potentials midway between those of the film's equilibria with its two neighbouring solids. In rev-vdW-DF2's tests of this slab with Cl, CO and an adatom, a finer k-mesh than the energies' moved an energy of adsorption by up to 0.010 eV (0.7%), a wider cell (where the site was the same) by 0.01 eV (0.8%), and more held layers by 0.04 eV (3.3%), where the percentages are of those energies' mean size. By rev-vdW-DF2's static energies this ending would take up more Si even at the film's Si-poor limit, so a lone fragment here binds to a face that would probably be partly covered. The solid TiSi2 of a cycle's reactions is the usual form, against which this one's static energy is -0.015 eV an atom in rev-vdW-DF2. The film is taken to be this form of the crystal, though it may grow in another, or be amorphous.", "method": "Plane-wave PAW DFT in our DFT code. rev-vdW-DF2 made the structures and vibrations, from starts that learned potentials proposed, and r²SCAN+rVV10, optB88-vdW and RPBE are single points on those structures. optB88-vdW is close kin to rev-vdW-DF2, so their agreement shows little, and RPBE has no dispersion, so it binds large fragments too weakly. A star marks what is adsorbed. Each fragment is alone in its cell on a clean face, where a film that grows is crowded and rough. Energies are electronic, with no zero-point energy unless they say so. The slab is Ti30Si60, with its lowest 50 atoms held, in a cell of 1.36 nm² by 25 Å, with a dipole correction. Its k-mesh is 2×2 shifted for structures and 3×3 for energies, which are extrapolated from a Gaussian smearing of 0.2 eV. Each energy had a search for lower electronic states. rev-vdW-DF2's also tested for a magnet, and the other methods have spin only where it found one. Wavenumbers are with the slab held still, so by the reduced mass the stretch of a bond to one of its atoms is too low, by up to about half where that atom is much the lighter. Reactants and products are each at their lowest found, and apart, from runs that aren't among those timed here. Atoms count as bonded within 1.22 times the sum of their covalent radii plus 0.1 Å, and hollows of different stacking aren't told apart.", "search": "The learned potential PET-MAD began 18 scans and 40 guesses with the bonds half made, and refined the lowest, which it also tried at 24 other places. Another learned potential climbed from 32 copies of the lowest tops. A second search began from a low pose of Ti(CH3)2* that DFT had relaxed, and DFT also tried pulling that apart. DFT tried 3 of the lowest paths, and a lower one may exist. Moves between sites and conformers are taken to be faster than the step. One calculator jumped between all these structures, which is the likely cause of any warning on its trajectory's energy.", "known_errors": ["Against 15 barriers of small molecules on Ru, Rh, Ir and NiAl, derived from measurements (three are those of functionals that match molecular beams, one of them RPBE), the mean absolute error was 0.41 eV (46% of the mean size) in rev-vdW-DF2, 0.50 (55%) in r²SCAN+rVV10, 0.35 (39%) in optB88-vdW and 0.16 (18%) in RPBE. On average rev-vdW-DF2 put the 7 from the gas 0.56 eV (77%) too low, the 5 splittings on the surface 0.29 eV (31%) too low and the 3 recombinations 0.28 eV (22%) too high. In rev-vdW-DF2, 29 differences between them of over 0.2 eV (0.87 on average) were 58% off, and 86% had the right sign. So rev-vdW-DF2 missed our pass mark (0.2 eV and 25%, with differences under 50% off and 85% right in sign). RPBE met it. Trends between faces are barely tested. No measured case had a halogen, a precursor or a large ligand, or was on Mo or a silicide.", "In all 26 whole reactions that were checked against tabulated enthalpies (of metal halides, carbonyls and RuO₄), all four methods put the way from the gaseous precursor to the film too far uphill, by a mean 1.6 to 1.9 eV a molecule (47% to 57% of the mean size). Their spread doesn't show this error, and how it's shared among the steps is unknown.", "A random 162 steps were searched again on PET-MAD alone, about three times as hard and from another seed. In rev-vdW-DF2 its top was over 0.1 eV lower (about 14% of a typical barrier) in 24, and that much higher in 11. Only 10 of the lower ones were converged saddles that lead to the products, and those were at most 0.5 eV lower.", "As a test of the program alone, VASP made r²SCAN+rVV10 single points on the same structures for 1099 steps of smaller fragments without spin. Its barriers differed from our DFT code's by a mean 0.004 eV (0.6% of their mean size), and by at most 0.03."], "outcome": "The top is a saddle that was converged on DFT's forces, with a negative curvature along its mode. DFT relaxations from its two sides gave the structures before and after it. Those could stop at 0.05 eV/Å, so either may be a shelf and no true minimum. The Ti–C distance is already 2.71 Å in the minimum before this saddle, as such a bond is stretched in the reactant too.", "top_above_the_reactants_eV": {"rev-vdW-DF2": 0.01, "r²SCAN+rVV10": 0.01, "optB88-vdW": 0.01, "RPBE": -0.02, "range": "0.03 eV, of values near zero (0.00 eV without RPBE)"}, "reaction_energy_eV": {"rev-vdW-DF2": -0.64, "r²SCAN+rVV10": -0.69, "optB88-vdW": -0.63, "RPBE": -0.6, "range": "0.09 eV, 14% of their mean size (0.06 eV without RPBE)", "signs": "agree"}, "rates": {"about": "By transition-state theory, at kT/h over the highest in free energy of the top and the two sides, with no tunnelling, diffusion or count of equivalent paths. Where two fragments meet, a constant is per site, and is to be multiplied by both coverages. The adsorbate's atoms vibrate harmonically on a rigid slab, with imaginary modes and those under 50 cm⁻¹ raised to that, which understates the entropy of what is loosely bound.", "°C": [200, 300, 400], "forward": {"rev-vdW-DF2_zero_point_change_to_the_top_eV": -0.01, "rev-vdW-DF2_prefactor_over_the_top_at_300_°C_per_s": "3.1e+12", "log10_rate_constant_per_s": {"rev-vdW-DF2": [12.4, 12.5, 12.5], "r²SCAN+rVV10": [12.4, 12.5, 12.5], "optB88-vdW": [12.5, 12.5, 12.5], "RPBE": [12.8, 12.7, 12.7], "range": [0.4, 0.2, 0.2], "range_without_RPBE": [0.1, 0.0, 0.0]}}, "backward": {"rev-vdW-DF2_zero_point_change_to_the_top_eV": -0.01, "rev-vdW-DF2_prefactor_over_the_top_at_300_°C_per_s": "5.5e+12", "log10_rate_constant_per_s": {"rev-vdW-DF2": [5.9, 7.1, 7.9], "r²SCAN+rVV10": [5.3, 6.6, 7.6], "optB88-vdW": [6.0, 7.2, 8.0], "RPBE": [6.6, 7.7, 8.5], "range": [1.3, 1.1, 0.9], "range_without_RPBE": [0.7, 0.6, 0.4]}}}, "in_rev-vdW-DF2": {"apart": {"Ti(CH3)2*": "Ti to 4 Si and 2 Ti; C to 1 Si (×2)", "Ti(CH3)*": "Ti to 4 Si and 2 Ti; C to 1 Si", "CH3*": "C to 1 Si; H to 1 Ti"}, "along_the_path": {"before": {"eV_against_the_top_on_the_structures_mesh": -0.01, "parting_Ti1–C6_Å": 2.71, "bonded": "Ti to 4 Si and 2 Ti; C to 1 Si (×2)"}, "top": {"eV_against_the_top_on_the_structures_mesh": 0.0, "parting_Ti1–C6_Å": 2.98, "bonded": "Ti to 4 Si and 2 Ti; C to 1 Si (×2)"}, "after": {"eV_against_the_top_on_the_structures_mesh": -0.1, "parting_Ti1–C6_Å": 3.86, "bonded": "Ti to 4 Si and 2 Ti; C to 1 Si (×2)"}}, "at_the_top": {"bonds_to_the_slab_Å": {"Ti1–Si(s)": [2.51, 2.52, 2.6, 2.67], "Ti1–Ti(s)": [2.75, 2.81], "C2–Si(s)": [2.04], "C6–Si(s)": [1.94]}, "own_bonds_Å": {"Ti1–C2": 2.24, "C2–H3": 1.11, "C2–H4": 1.1, "C2–H5": 1.12, "C6–H7": 1.1, "C6–H8": 1.1, "C6–H9": 1.12}, "bader_charge_e": -0.21, "bader_charges_e": {"Ti1": 1.04, "C2": -0.7, "H3": 0.02, "H4": 0.09, "H5": -0.01, "C6": -0.64, "H7": 0.04, "H8": 0.03, "H9": -0.07}, "work_function_eV": {"clean": 4.95, "with_it": 4.19}, "d_band_centre_of_the_bonded_atoms_when_clean_eV": 1.01, "largest_move_of_a_slab_atom_Å": 0.31, "wavenumbers_cm-1": "57i 92 113 169 186 205 227 258 286 412 479 601 684 685 705 1166 1218 1349 1354 1399 1405 2730 2756 2872 2965 3030 3030", "structure_Å": "Ti1 0.00 0.00 0.60; C2 -1.96 0.22 1.66; H3 -1.49 1.16 2.02; H4 -2.99 0.23 2.03; H5 -1.48 -0.68 2.13; C6 1.72 1.89 2.12; H7 2.74 1.75 2.52; H8 1.28 2.81 2.53; H9 1.13 1.04 2.52; Si(s) -0.30 -0.48 -1.94; Ti(s) -0.49 2.06 -1.16; Ti(s) 2.20 -0.29 -1.13; Si(s) -2.33 0.07 -0.34; Si(s) 0.55 -2.31 -0.26; Si(s) 1.78 1.95 0.18"}}, "notes_on_the_results": {"doubts": ["Ti(CH3)2* is 0.12 eV higher in rev-vdW-DF2 in the lowest pose found with no bond past the usual limit."]}, "run_times": ["a search for a fragment's poses with the learned potential PET-MAD (99 atoms): 688 s on 16 vCPUs (Intel Xeon).", "a search for a step's saddles with the learned potential PET-MAD, 3 runs (99 atoms): 1,069 to 1,452 s each on 16 vCPUs (AMD EPYC, Intel Xeon).", "rev-vdW-DF2 search for a saddle and its ends in our DFT code, with the learned potential PET-MAD choosing the steps, 7 runs (99 atoms): 200 to 2,577 s each on 16 vCPUs (AMD EPYC, Intel Xeon).", "rev-vdW-DF2 relaxation of a slab in our DFT code (90 atoms): 52 s on 16 vCPUs (Intel Xeon).", "rev-vdW-DF2 single point on a slab in our DFT code, with a search for lower electronic states, 3 runs (90 to 99 atoms): 31 to 287 s each on 16 vCPUs (AMD EPYC, Intel Xeon).", "r²SCAN+rVV10 single point on a slab in our DFT code, with a search for lower electronic states, 2 runs (90 to 99 atoms): 119 to 133 s each on 16 vCPUs (AMD EPYC).", "optB88-vdW single point on a slab in our DFT code, with a search for lower electronic states, 2 runs (90 to 99 atoms): 33 to 94 s each on 16 vCPUs (AMD EPYC, Intel Xeon).", "RPBE single point on a slab in our DFT code, with a search for lower electronic states, 2 runs (90 to 99 atoms): 34 to 44 s each on 16 vCPUs (AMD EPYC).", "searches for saddles and their ends with a learned potential, and not DFT (99 atoms): 29 s on one shared H100.", "rev-vdW-DF2 force constants of an adsorbate by finite differences in our DFT code, 2 runs (99 atoms): 537 to 571 s each on 16 vCPUs (AMD EPYC, Intel Xeon)."]}